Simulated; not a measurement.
{"formula": "CuSnAsS4", "space_group": "Imma", "property": "electric field gradients and quadrupole couplings", "method": {"name": "r²SCAN", "program": "dft", "known_error": "In our tests on 74 crystals, 83 quadrupole couplings of various elements lay typically 10% from the measured ones, and within 25% four times in five, though small ones can be far off."}, "notes": ["The gradients are for atoms at rest. Vzz is the tensor's principal value of largest size. A coupling is the size of eQVzz/h, for the isotope's tabulated quadrupole moment Q (Stone, IAEA, INDC(NDS)-0833, 2021). A site's number counts its element's sites in the structure's order.", "Spin–orbit coupling is left out, which can move the gradients at and beside Sn. In our tests it moved some heavy elements' by next to nothing, and Bi's in Bi₂Se₃ by over half.", "The remaining notes are on the crystal's structure and ground state.", "r²SCAN puts Cu's and Ag's filled d levels too high, so such a compound's gap is typically 0.6 to 1.1 eV too narrow, and can close."], "caution": "Some of these results are doubtful; see the notes after them.", "structure": {"cell": {"a": 7.319, "b": 7.501, "c": 10.314}, "sites": [["Cu", "4e", 0, 0.25, 0.634], ["Sn", "4a", 0, 0, 0], ["As", "4c", 0.25, 0.25, 0.25], ["S", "8h", 0, 0.0071, 0.2481], ["S", "8i", 0.2452, 0.25, 0.9989]], "relaxed_in": "r²SCAN", "starting_structure": "a calculated one from the Alexandria database"}, "values": {"sites": {"Cu": {"Vzz_1e21_V_per_m2": -0.72, "asymmetry": 0.22, "Vzz_axis": "along a", "isotope": "63Cu", "quadrupole_coupling_size_MHz": 3.85, "highest_NQR_line_MHz": 1.94}, "Sn": {"Vzz_1e21_V_per_m2": -3.57, "asymmetry": 0.28}, "As": {"Vzz_1e21_V_per_m2": -1.84, "asymmetry": 0.54, "isotope": "75As", "quadrupole_coupling_size_MHz": 13.8, "highest_NQR_line_MHz": 7.24}, "S1": {"Vzz_1e21_V_per_m2": -2.45, "asymmetry": 0.78, "isotope": "33S", "quadrupole_coupling_size_MHz": 4.12, "highest_NQR_line_MHz": 2.25}, "S2": {"Vzz_1e21_V_per_m2": 2.07, "asymmetry": 1.0, "isotope": "33S", "quadrupole_coupling_size_MHz": 3.47, "highest_NQR_line_MHz": 2.0}}}, "ground_state": {"method": "r²SCAN", "program": "dft", "energy_above_hull_meV_per_atom": 60, "magnetic_order": "none"}, "notes_on_the_results": {"notes": ["By Löwdin's projections, Cu's d orbitals hold 9.75 electrons, and dxy + dx²−y² − (dxz + dyz)/2 − dz² is −0.02, with z along the axis of Vzz. These counts move charge from anions to cations, so they compare only between sites with like neighbours, and to about 0.03 electron. A positive imbalance makes Vzz more positive, but uneven p orbitals, which aren't counted, often outweigh it.", "Where the asymmetry is near 1, Vzz's sign and axis say little."]}, "run_times": {"this_property": ["r²SCAN single point with electric field gradients (14 atoms, 5×5×5 k-mesh): 16 s on 4 vCPUs (AMD EPYC).", "r²SCAN single point (14 atoms, 5×5×5 k-mesh): 18 s on 4 vCPUs (AMD EPYC).", "Together these used 2.3 vCPU-minutes."]}}